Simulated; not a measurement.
{"formula": "Er4Rh7Ge6", "space_group": "Im-3m", "property": "vacancy", "of": {"defect": "Er vacancy", "charge": 0}, "method": {"name": "r²SCAN supercell, relaxed in a fixed cell", "program": "our DFT code", "known_error": "In 25 pure metals the vacancy's energy was 0.3 eV from the measured one on average and up to 1.1 eV off; no alloy or metallic compound was checked, and of magnetic compounds only two oxides, whose O vacancies were 0.3 and 0.9 eV too high."}, "notes": ["It is in a supercell of 68 atoms that repeats every 11.7 Å.", "The 4f electrons of Er are held in the core, so their moments are left out, and their number can't change beside a vacancy.", "In the compound the chemical potential of Er is at most its element's, and wherever it is lower, the vacancy costs less by as much.", "The remaining notes are on the crystal's structure and ground state.", "Er is calculated as trivalent, with its 4f electrons held in the core, so their moment and levels are left out. Its PAW file is pslibrary's, regenerated with an added f projector that was set by agreement with VASP."], "values": {"formation_energy_with_its_atom_put_in_its_element_eV": 4.39, "the_same_with_no_atom_moved_eV": 4.68, "element_as": "hcp Er (space group P6_3/mmc; taken without spin, though weak 5d moments would lower that metal by about 20 meV per atom in r²SCAN with 4f frozen)", "change_of_net_moment_without_4f_moments_muB": 0.0}, "structure": {"cell": {"a": 8.298}, "sites": [["Er", "8c", 0.25, 0.25, 0.25], ["Rh", "2a", 0, 0, 0], ["Rh", "12d", 0.25, 0, 0.5], ["Ge", "12e", 0.3209, 0, 0]], "relaxed_in": "r²SCAN", "starting_structure": "a calculated one from the Materials Project"}, "ground_state": {"method": "r²SCAN", "program": "our DFT code", "energy_above_hull_meV_per_atom": 0, "magnetic_order_without_4f_moments": "none"}, "notes_on_the_results": {"notes": ["Relaxing moves the nearest atoms: 6 Rh by 0.02 Å inwards; 6 Ge by 0.13 Å inwards.", "A learned potential (PET-OMat) gave DFT its first guess, and found no other low minimum by pushing the atoms around this vacancy."]}, "run_times": {"this_property": ["The learned potential PET-OMat, relaxations of a supercell with a vacancy (67 atoms, 1 defect position): 34 s on 16 vCPUs (AMD EPYC).", "Our DFT code, r²SCAN relaxation in a fixed cell, 2 runs (16 k-points, 4 steps): 26 s (67 atoms) and 28 s (68 atoms) on 16 vCPUs (AMD EPYC).", "Our DFT code, r²SCAN single point, 4 runs (67 atoms): from 20 s (16 k-points) to 82 s (5×5×5 k-mesh) on 16 vCPUs (AMD EPYC), summing to 3.1 min.", "Our DFT code, r²SCAN single point, 2 runs (17 atoms): 12 s (4×4×4 k-mesh) and 28 s (500 k-points) on 4 vCPUs (AMD EPYC).", "Together these used 76 vCPU-minutes.", "Its runs, timed or not, include those on the perfect crystal, but not any shared ones behind its element's energy."]}}